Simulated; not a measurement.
{"formula": "La2Ir3CuGe4", "space_group": "P-4m2", "property": "plasma frequency and Fermi velocity", "method": {"name": "r²SCAN", "program": "The DFT code and BoltzTraP2 26.3.1", "known_error": "In our tests on 28 metals, its plasma frequencies missed the measured ones by 13% in the median and were mostly too high, most of all in the magnets Fe and FeSn, at 1.7 and 2.6 times the measured."}, "notes": ["BoltzTraP2 interpolated the bands from 276 irreducible k-points. The sums over the Fermi surface are at 300 K, without spin–orbit coupling. The plasma frequency is Drude's, unscreened. All electrons are taken to have one mean free path λ, which isn't calculated. Correlations that make electrons heavier are left out."], "structure": {"cell": {"a": 4.323, "c": 10.03}, "sites": [["La", "2g", 0, 0.5, 0.2543], ["Ir", "1a", 0, 0, 0], ["Ir", "2g", 0, 0.5, 0.6255], ["Cu", "1b", 0.5, 0.5, 0], ["Ge", "1c", 0.5, 0.5, 0.5], ["Ge", "1d", 0, 0, 0.5], ["Ge", "2g", 0, 0.5, 0.8711]], "relaxed_in": "r²SCAN", "starting_structure": "a calculated one from the Alexandria database"}, "values": {"plasma_frequency_eV": 3.87, "rms_fermi_velocity_1e5_m_per_s": 4.65, "resistivity_times_mean_free_path_1e-16_ohm_m2": 16.4, "lowest_plasma_frequency_eV": 1.93, "highest_plasma_frequency_eV": 4.54, "resistivity_times_mean_free_path_along_best_axis_1e-16_ohm_m2": 12.1, "resistivity_times_mean_free_path_along_worst_axis_1e-16_ohm_m2": 55.0}, "ground_state": {"method": "r²SCAN", "program": "dft", "energy_above_hull_meV_per_atom": 45, "magnetic_order": "none"}, "notes_on_the_results": {"notes": ["The plasma frequency is 4.54 eV in the ab plane and 1.93 along c, with a root mean square of 3.87. On their own k-mesh, these sums have 0.50 states per eV and atom at the Fermi level.", "The resistivity times λ is 12.1 × 10⁻¹⁶ Ω m² in the ab plane and 55.0 along c, with a harmonic mean of 16.4."]}, "run_times": {"this_property": ["r²SCAN single point with band energies (10 atoms, 256 k-points, bands at 50 k-points): 30 s on 4 vCPUs (AMD EPYC).", "r²SCAN single point with band energies, 4 runs (10 atoms, 256 k-points): from 14 s (bands at 126 k-points) to 33 s (bands at 320 k-points) on 16 vCPUs (AMD EPYC), summing to 1.8 min.", "BoltzTraP2, band interpolation and Boltzmann transport, 3 runs (10 atoms, 8 bands): from 4 s (50 irreducible k-points) to 5 s (276 irreducible k-points) on 4 vCPUs (AMD EPYC), summing to 13 s.", "Together these used 32 vCPU-minutes."]}}